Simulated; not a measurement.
{"formula": "Na2PbRh2O6", "space_group": "C2/m", "property": "refractive index and optical absorption", "method": {"name": "r²SCAN by independent particles, moved to HSE06's gap, without excitons, local fields, phonons or spin–orbit coupling", "program": "dft", "known_error": "In our tests on 54 crystals with direct gaps over 1.2 eV, it missed the refractive index measured below the gap by 3% on average, while Abbe numbers were about a quarter too high, and absorption near the edge was often only half the measured."}, "notes": ["If p, d or f levels of Pb form a band edge, spin–orbit coupling mixes them, which can brighten a weak or forbidden transition, though not one that parity forbids, and can shrink the spread between polarisations.", "The onsets share the error of HSE06's gap. In our tests on 13 compounds of Ru, Rh or Os without moments, to which it gave under 2.3 eV, HSE06's gap was always wider than the measured one, by 0.35 eV on average.", "The remaining notes are on the crystal's structure and ground state.", "In our tests on compounds of Rh, Ir, Pd, Pt or Au with oxygen or a halogen, the gap in r²SCAN was typically 30 to 50% narrower than HSE06's, which may itself be too wide."], "values": {"refractive_index_at_long_wavelengths": 2.43, "electronic_permittivity": 5.92, "refractive_index_at_589_nm": 2.71, "refractive_index_at_589_nm_by_polarisation": {"perpendicular to the ab plane": 2.09, "along a": 2.94, "along b": 2.99}, "birefringence_at_long_wavelengths": 0.618, "birefringence_at_589_nm": 0.905, "abbe_number": null, "onset_of_direct_absorption_at_1_per_μm_eV": 2.68, "onset_above_band_gap_eV": 0.41, "onset_of_direct_absorption_at_10_per_μm_eV": 2.82, "direct_absorption_at_589_nm_per_μm": 0, "efficiency_of_an_ideal_solar_cell_0.5_μm_thick_by_direct_absorption_percent": 7.5}, "structure": {"cell": {"a": 5.433, "b": 9.624, "c": 5.722, "beta": 110.06}, "sites": [["Na", "4g", 0, 0.1704, 0], ["Pb", "2c", 0, 0, 0.5], ["Rh", "4h", 0, 0.3339, 0.5], ["O", "4i", 0.2811, 0, 0.3005], ["O", "8j", 0.2425, 0.181, 0.6952]], "relaxed_in": "r²SCAN", "starting_structure": "a calculated one from the Alexandria database"}, "ground_state": {"method": "r²SCAN", "program": "dft", "energy_above_hull_meV_per_atom": 31, "magnetic_order": "none"}, "notes_on_the_results": {"notes": ["Every transition is moved up by 1.09 eV, which makes the least direct gap 2.68 eV, as in HSE06. The band gap in HSE06 is 2.27 eV, and without phonons nothing is absorbed between the two.", "The transition across r²SCAN's least direct gap, at Γ, is weak: its Kane energy 2|p|²/m is 0.90 eV, as a mean over polarisations. That is summed over the 2 transitions within about 0.03 eV of the lowest. The first transition at that point whose mean Kane energy is 1 eV or more lies 1.94 eV higher.", "Some polarisation reaches 1 per μm at 2.68 eV, and at 2.95 eV all of them do, a spread of 0.27 eV. The first polarisation lies along b and the last perpendicular to the ab plane, 90° apart.", "Up to 10 eV, the mean ε₂, smoothed by 0.1 eV, has peaks of 12 at 3.3 eV, 8.9 at 6.7 eV and 3.0 at 9.0 eV.", "The mean index rises by 0.3786 from 656 to 486 nm, for an Abbe number of 4.5, which doesn't count, since the crystal absorbs at or near those wavelengths.", "Sunlight (AM1.5G) offers 9.4 mA/cm² above the band gap of 2.27 eV, of which a film 500 nm thick on a mirror, with no reflection at its front, absorbs 4.2 by direct transitions. With only the radiative loss of a perfect absorber with that gap, a film's efficiency would be 7.5%. With so indirect a gap a real film also absorbs with a phonon's help, as silicon does, and could be far more efficient."]}, "run_times": {"this_property": ["HSE06 single point with band energies (11 atoms, 5×5×5 k-mesh, bands at 7 k-points): 14 s on 16 vCPUs (AMD EPYC).", "r²SCAN single point with independent-particle optics (11 atoms, 5×5×5 k-mesh, 93 bands, k·p interpolation between the k-points): 64 s on 4 vCPUs (Intel Xeon).", "r²SCAN single point with independent-particle optics (11 atoms, 5×5×5 k-mesh, 1 k-point for the optics, 26 empty bands): 11 s on 4 vCPUs (AMD EPYC).", "Together these used 8.7 vCPU-minutes."]}}